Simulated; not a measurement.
{"material": "Ruddlesden–Popper Ba₂ZrO₄, as a (001) film at +2% biaxial strain", "wanted": "its permittivity, soft modes and gap, as a capacitor's dielectric", "series": ["Ruddlesden–Popper A₂ZrO₄, as a (001) film at +2% biaxial strain: A changes", "Ruddlesden–Popper Ba₂MO₄, as a (001) film at +2% biaxial strain: M changes", "Ruddlesden–Popper Ba₂ZrO₄, as a (001) film under biaxial strain: the strain changes", "Ruddlesden–Popper Baₙ₊₁ZrₙO₃ₙ₊₁, as a (001) film at +2% biaxial strain: n changes"], "method": "Plane-wave PAW DFT in VASP 6.6.1 (a patched build, r10), at 0 K and without spin, in a neutral periodic cell, Ba₈Zr₄O₁₆. It has a cutoff of 600 eV, mostly the GW potentials, a correction for Pulay stress, and 8 k-points, moved a quarter of a step off Γ. The learned potential PET-MAD searched for distortions from 33 shaken starts, and PBEsol relaxed its lowest 3 minima and went on from the lowest. Each functional relaxed the atoms and the lattice itself, and went on downhill wherever a vibration at Γ was unstable, alone or with a strain, whose stiffness was taken from the learned potential. So only distortions with this cell's period were tried. The film is a bulk cell with no surfaces, which can stretch and shear out of its plane. Its strain is counted from the stress-free cell's lattice in the same functional, made tetragonal at its own volume, and is positive in tension. Force constants are by central differences: along all 81 directions in PBEsol, and along the soft and polar ones (22 in r²SCAN+rVV10 and 22 in the LDA) in the others, with PBEsol's between the rest. Optical permittivities and Born charges are by perturbation theory, which VASP doesn't have for meta-GGAs. So each permittivity that is labelled r²SCAN+rVV10 has that functional's structure and forces, but PBEsol's optical part and Born charges on that structure. For fields of 1 MV/cm, the atoms are relaxed at fixed strain under the field's forces on their zero-field Born charges, with the symmetry that the field leaves. Gaps are on a finer mesh through Γ. A hybrid's is for the r²SCAN+rVV10 structure, as PBEsol's gap there plus the hybrid's change from it on a coarse mesh. The dielectric-dependent hybrid is PBE0 with its share of exact exchange set to 1 over PBEsol's mean optical permittivity there.", "definitions": "Permittivities are relative and at fixed strain, for one domain with classical ions at 0 K, and have no part from moving walls, hopping defects or carriers. a, b and c are the conventional axes of the ideal Ruddlesden–Popper structure, as this cell deforms them. Where it shears them, values along a, b and c are along the three perpendicular directions that lie nearest to them. A mean is a third of the trace. A numerical range is for every force constant being 0.1 eV/Å² stiffer or softer, and a permittivity is given as over a value where a direction that carries a dipole is too flat to resolve. The permittivity between two fields is the change in electric displacement over the change in field, each applied to the relaxed cell. An axis's soft mode is the lowest transverse vibration that gives at least a tenth of the ions' permittivity along it, or else the one that gives most. Where several give about a tenth, a slight change in the forces can change which that is. Even with no strain, a film's plane can split equal vibrations, and so their share. A negative frequency is an imaginary one. A polar distortion is one that allows a polarisation which the ions on their ideal sites wouldn't, and may be only a dopant's off-centring. Shifts are from the nearest ideal sites, less the anions' mean shift. Their polarisation has no part from the electrons, and includes that of the atoms that move around a dopant or vacancy, which isn't ferroelectricity. Space groups hold within 0.012 Å, and coordinations are Hoppe's effective ones. A cell's framework is the bonds of the cations on Zr's sites, up to 1.3 times each one's mean length. The cell counts as its phase while it keeps most of the ideal framework's bonds, gains few others, and keeps roughly its shape, so it may be tilted, distorted, or rebuilt around a dopant.", "known_errors": ["Against measurements, where the first method is judged by marks that were set beforehand. In these checks alone, a cell with any polar distortion counts as having a 1/ε of 0, since none of the measured crystals is ferroelectric.", "1/ε of zirconates, hafnates, scandates and like perovskites at room temperature, in r²SCAN+rVV10, PBEsol and the LDA: 22 values are off by a mean 10%, 13% and 11%, or with signs −2.5%, −8% and −2.3% (mark 20%). That passes.", "1/ε between undoped oxides or their axes, in r²SCAN+rVV10, PBEsol and the LDA: 20 changes are off by 23%, 24% and 26% of their mean size (mark 50%); the sign is right in 20, 20 and 20 of 20 (mark 80%). That passes. Scored again afterwards, with each polar cell's own permittivity: 20 changes are off by 24%, 26% and 26% of their mean size; the sign is right in 20, 19 and 20 of 20.", "Anatase's soft mode under strain, with no measurement on strained rutile, in r²SCAN+rVV10, PBEsol and the LDA: 3 changes are off by 113%, 121% and 62% of their mean size (mark 50%); the sign is right in 3, 3 and 3 of 3 (mark 100%). That misses.", "The permittivity in a field has no check against measurements for such oxides.", "Undoped oxides' soft modes at room temperature, in r²SCAN+rVV10, PBEsol and the LDA: 11 values are off by a mean 17%, 27% and 15%, or with signs −14%, −27% and −9% (mark 15%). That misses.", "Lattice constants from rutile to RuO₂, IrO₂ and SnO₂, in r²SCAN+rVV10, PBEsol and the LDA: 6 changes are off by 10%, 17% and 16% of their mean size (mark 20%); the sign is right in 6, 6 and 6 of 6 (mark 100%). That passes.", "Undoped oxides' lattice constants at room temperature, in r²SCAN+rVV10, PBEsol and the LDA: 12 values are off by a mean 0.2%, 0.3% and 1.2%, or with signs −0.2%, −0.3% and −1.2% (mark 0.5%). That passes.", "Undoped oxides' optical permittivity, which for the first method is PBEsol's on its structure, in r²SCAN+rVV10, PBEsol and the LDA: 7 values are off by a mean 15%, 16% and 15%, or with signs 15%, 16% and 15% (mark 10%). That misses.", "Undoped oxides' gaps, mostly optical ones, in HSE06, the dielectric-dependent hybrid, r²SCAN+rVV10, PBEsol and the LDA: 18 values are off by a mean 8%, 6%, 29%, 42% and 40%, or with signs −2.6%, 3.0%, −29%, −42% and −40% (mark 10%); 11 changes are off by 38%, 20%, 38%, 48% and 43% of their mean size (mark 50%); the sign is right in 10, 11, 10, 9 and 10 of 11 (mark 80%). That passes.", "A ferroelectric cell's permittivity is that of one frozen domain. So a dopant or strain that makes it more polar can lower it here, and yet raise it at room temperature, by bringing the Curie point nearer. No such permittivity has a check against measurements.", "A finer k-mesh moved a soft mode's force constant by up to 0.1 eV/Å² in rutile, anatase and SrTiO₃, which is about 3% of a permittivity of 100, and 30% of one of 1,000. Equivalent axes can differ by as much. Four cases were repeated whole on finer meshes, which moved their gaps by under 1%.", "In the first 63 repeats in Quantum ESPRESSO, with other potentials, PBEsol's 1/ε differed by a median 3%. Soft crystals differed more: KTaO₃'s permittivity was about 330 here and 2,500 there, and BaO's 109 and 75.", "The learned potential slightly favours polar forms. Of the first 135 cells that were searched again from another seed, two ended lower, by 1 and 4 meV per formula unit. "], "static_permittivity_normal_to_the_film": {"r²SCAN+rVV10": 18.2, "PBEsol": 18.8, "LDA": 17.7}, "static_permittivity_along_a_b_c": {"r²SCAN+rVV10": [66.5, 66.5, 18.2], "PBEsol": [57.8, 57.8, 18.8], "LDA": [50.7, 50.7, 17.7]}, "mean_static_permittivity": {"r²SCAN+rVV10": 50.4, "PBEsol": 44.8, "LDA": 39.7}, "optical_permittivity_along_a_b_c": {"PBEsol on the r²SCAN+rVV10 structure": [4.47, 4.47, 4.65], "PBEsol": [4.48, 4.48, 4.62], "LDA": [4.48, 4.48, 4.63]}, "normal to the film": {"static_permittivity's_numerical_range": {"r²SCAN+rVV10": [18.0, 18.4], "PBEsol": [18.6, 19.1], "LDA": [17.5, 17.9]}, "permittivity_between_fields_of_±1_MV_per_cm": {"r²SCAN+rVV10": 18.3, "PBEsol": 18.8, "LDA": 17.7}, "polarisation_gained_in_each_field_uC_per_cm2": {"r²SCAN+rVV10": [1.53, 1.53], "PBEsol": [1.58, 1.58], "LDA": [1.48, 1.48]}, "energy_stored_in_each_field_J_per_cm3": {"r²SCAN+rVV10": [0.77, 0.77], "PBEsol": [0.79, 0.79], "LDA": [0.74, 0.74]}}, "soft_mode_along_a_b_c_per_cm": {"r²SCAN+rVV10": [85, 85, 160], "PBEsol": [94, 94, 153], "LDA": [98, 98, 161]}, "its_share_of_the_ions'_permittivity": {"r²SCAN+rVV10": [0.8, 0.8, 0.44], "PBEsol": [0.39, 0.39, 0.46], "LDA": [0.29, 0.29, 0.45]}, "the_cell's_lowest_and_highest_optical_vibration_per_cm": {"PBEsol": [51, 709]}, "gap_eV": {"r²SCAN+rVV10": 3.46, "PBEsol": 2.92, "LDA": 2.89, "HSE06": 4.5, "dielectric-dependent hybrid": 4.98}, "dielectric-dependent_hybrid's_share_of_exact_exchange": 0.221, "space_group": {"r²SCAN+rVV10": "P4_2/ncm", "PBEsol": "P4_2/ncm", "LDA": "P4_2/ncm"}, "a_b_c_A": {"r²SCAN+rVV10": [4.266, 4.266, 13.251], "PBEsol": [4.259, 4.259, 13.119], "LDA": [4.224, 4.224, 13.007]}, "angles_deg": {"r²SCAN+rVV10": [90.0, 90.0, 90.0], "PBEsol": [90.0, 90.0, 90.0], "LDA": [90.0, 90.0, 90.0]}, "volume_per_formula_unit_A3": {"r²SCAN+rVV10": 120.58, "PBEsol": 118.96, "LDA": 116.03}, "mean_polar_shift_of_Zr_along_a_b_c_A": {"r²SCAN+rVV10": [0.0, 0.0, 0.0], "PBEsol": [0.0, 0.0, 0.0], "LDA": [0.0, 0.0, 0.0]}, "mean_angle_at_the_anions_that_join_octahedra_deg": {"r²SCAN+rVV10": 178.0, "PBEsol": 175.3, "LDA": 175.2}, "as_a_film": {"normal_along_a_b_c": [0.0, 0.0, 1.0], "mean_stress_in_the_plane_GPa": {"r²SCAN+rVV10": 4.3, "PBEsol": 3.8, "LDA": 4.1}, "energy_over_the_stress-free_cell_meV_per_formula_unit": {"r²SCAN+rVV10": 66.7, "PBEsol": 57.9, "LDA": 61.2}}, "what_explains_them_in_r²SCAN+rVV10": {"by_element": {"Ba": {"mean_bond_A": 2.868, "shortest_bond_A": 2.594, "coordination": 8.2, "largest_shift_A": 0.06, "mean_PBEsol_born_charge_along_a_b_c_e": [2.5, 2.5, 3.05]}, "Zr": {"mean_bond_A": 2.12, "shortest_bond_A": 2.097, "coordination": 6.0, "largest_shift_A": 0.0, "mean_PBEsol_born_charge_along_a_b_c_e": [5.78, 5.78, 5.32]}, "O": {"largest_shift_A": 0.1, "mean_PBEsol_born_charge_along_a_b_c_e": [-2.7, -2.7, -2.85]}}, "framework's_bonds": {"ideal": 24, "lost": 0, "new": 0}, "valence_edge": {"over_the_mean_potential_at_the_oxygen_cores_eV": 121.6, "elements'_shares": {"O": 0.93, "Ba": 0.06}}, "conduction_edge": {"over_the_mean_potential_at_the_oxygen_cores_eV": 125.06, "elements'_shares": {"Zr": 0.9, "Ba": 0.07}}}, "changes": {"from": "Ruddlesden–Popper Ba₂ZrO₄, as a (001) film at 0% biaxial strain", "1000 over the static permittivity normal to the film": {"r²SCAN+rVV10": 4.3, "PBEsol": 5.3, "LDA": 5.9, "methods_agree_on_the_sign": "yes"}, "1000 over the mean static permittivity": {"r²SCAN+rVV10": -9.8, "PBEsol": -2.7, "LDA": -1.8, "methods_agree_on_the_sign": "yes"}, "the permittivity between fields of ±1 MV/cm normal to the film": {"r²SCAN+rVV10": -1.4, "PBEsol": -2.1, "LDA": -2.0, "methods_agree_on_the_sign": "yes"}, "the gap, in eV": {"r²SCAN+rVV10": -0.15, "PBEsol": -0.1, "LDA": -0.1, "HSE06": -0.14, "dielectric-dependent hybrid": -0.13, "methods_agree_on_the_sign": "yes"}}, "r²SCAN+rVV10_structure": {"cell_A": [[4.266, 4.266, 0.0], [4.266, -4.266, 0.0], [0.0, 0.0, -13.251]], "fractional_positions": {"Ba": "0.9969 0.5031 0.1464; 0.0031 0.4969 0.8536; 0.5031 0.9969 0.1464; 0.4969 0.0031 0.8536; 0.9969 0.9969 0.6464; 0.0031 0.0031 0.3536; 0.5031 0.5031 0.6464; 0.4969 0.4969 0.3536", "Zr": "0.0000 0.5000 0.5000; 0.5000 0.0000 0.5000; 0.0000 0.0000 0.0000; 0.5000 0.5000 0.0000", "O": "0.9891 0.5109 0.6581; 0.0109 0.4891 0.3419; 0.2500 0.2500 0.5056; 0.9891 0.9891 0.1581; 0.0109 0.0109 0.8419; 0.5109 0.9891 0.6581; 0.4891 0.0109 0.3419; 0.2500 0.2500 0.0056; 0.2500 0.7500 0.5000; 0.2500 0.7500 0.0000; 0.7500 0.2500 0.5000; 0.7500 0.7500 0.4944; 0.5109 0.5109 0.1581; 0.4891 0.4891 0.8419; 0.7500 0.7500 0.9944; 0.7500 0.2500 0.0000"}}, "run_times": ["a search with the learned potential PET-MAD, 2 runs (28 atoms): 62 to 132 s each on 16 vCPUs (AMD EPYC, Intel Xeon).", "PBEsol relaxation in VASP, 7 runs (28 atoms): 195 to 617 s each on 16 vCPUs (AMD EPYC).", "PBEsol forces on displaced atoms in VASP, 5 runs (28 atoms): 762 to 1,192 s each on 16 vCPUs (AMD EPYC).", "r²SCAN+rVV10 relaxation in VASP, 2 runs (28 atoms): 1,260 to 2,067 s each on 16 vCPUs (Intel Xeon).", "PBEsol permittivity and Born charges by perturbation theory in VASP, 3 runs (28 atoms): 890 to 1,403 s each on 16 vCPUs (AMD EPYC).", "r²SCAN+rVV10 forces on displaced atoms in VASP, 4 runs (28 atoms): 653 to 1,351 s each on 16 vCPUs (AMD EPYC).", "r²SCAN+rVV10 relaxation under constant forces in VASP (28 atoms): 988 s on 16 vCPUs (AMD EPYC).", "r²SCAN+rVV10 levels on a fine mesh in VASP (28 atoms): 796 s on 16 vCPUs (Intel Xeon).", "PBEsol relaxation under constant forces in VASP (28 atoms): 252 s on 16 vCPUs (AMD EPYC).", "PBEsol levels on a fine mesh in VASP, 3 runs (28 atoms): 179 to 307 s each on 16 vCPUs (AMD EPYC, Intel Xeon).", "LDA relaxation in VASP, 2 runs (28 atoms): 310 to 316 s each on 16 vCPUs (AMD EPYC, Intel Xeon).", "LDA forces on displaced atoms in VASP, 3 runs (28 atoms): 206 to 649 s each on 16 vCPUs (AMD EPYC, Intel Xeon).", "LDA permittivity and Born charges by perturbation theory in VASP (28 atoms): 1,235 s on 16 vCPUs (Intel Xeon).", "LDA relaxation under constant forces in VASP (28 atoms): 166 s on 16 vCPUs (AMD EPYC).", "LDA levels on a fine mesh in VASP (28 atoms): 245 s on 16 vCPUs (AMD EPYC).", "HSE06 single point in VASP, 2 runs (28 atoms): 907 to 910 s each on 32 vCPUs (AMD EPYC, Intel Xeon).", "dielectric-dependent hybrid single point in VASP (28 atoms): 1,150 s on 32 vCPUs (AMD EPYC)."]}